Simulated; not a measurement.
{"material": "amorphous Zr₃₆Hf₃₅Ta₂₉ oxide", "family": "optical oxide films and glasses", "design": {"base": "Zr", "second": "Ta", "second_percent": 29, "third": "Hf", "third_percent": 35, "fourth": null, "fourth_percent": 0}, "nominal_atomic_percent": {"Hf": 11.13, "O": 68.2, "Ta": 9.22, "Zr": 11.45}, "method": "One cell of this glass, which learned potentials quenched from the melt and DFT then relaxed. One cell's values scatter about the glass's. Springs kept the hot anions from pairing. So fast a quench leaves more disorder than a real glass has, and the composition may really crystallise or unmix. VASP then calculated the cells in r²SCAN+rVV10 at one k-point, without spin. A cell counts as relaxed if no force is over 0.15 eV/Å. A learned potential proposes how the ions follow a strain or a field, and directions in which it slides are pinned. That can leave one cell's modulus a fifth too high. The moduli are Voigt's averages, an upper bound. Neighbours are counted within 1.32 times the cation's usual distance to its three nearest anions, and their means are over the cations. The mean bond length averages each kind of bond's median. The formation energy is from the elements' crystals and molecules, whose runs had their own cutoff and k-meshes, with no correction. The electrons' responses are plain r²SCAN's. The spectrum is of independent electrons on a finer mesh, with the empty bands raised by HSE06's shift. Tauc's line is fitted where α is 30,000 to 200,000 per cm, and no gap is given where it ends well below the cells' lowest transitions. The index is at 633 nm, from ε∞ in a finite field, with that spectrum's dispersion.", "check_against_measurements": {"summary": "Against measurements on dense films and bulk glasses of oxides and oxynitrides, this method's mean error, and its root-mean-square error in a change, were: density 1% low and 5% (45 cases); Young's modulus 18% low and 21% (29 cases); index 1% high and 3% (34 cases); dielectric constant κ 3% low and 37% (76 cases); Tauc gap 13% low and 23% (31 cases, and 1 with no value). Over amorphous materials of all sorts, they were 1% high and 2% for 50 bond lengths, and 1% high and 13% for 53 coordination numbers. No formation energy or thermal conductivity was compared.", "properties": {"density": {"bar": "met", "least_change_taken_as_resolved": "12%"}, "Young's modulus": {"bar": "missed, with an error in a change of 21% (23% among films), against a bar of 11% and 64% for predicting no change", "least_change_taken_as_resolved": "26%"}, "refractive index": {"bar": "missed, with an error in a change of 4.1% among films, against a bar of 3.5% and 19% for predicting no change", "least_change_taken_as_resolved": "7%"}, "dielectric constant κ": {"bar": "missed, with an error in a change of 37% (45% among films), against a bar of 15% and 90% for predicting no change", "least_change_taken_as_resolved": "57%"}, "Tauc gap": {"bar": "missed, with an error in a change of 23%, against a bar of 9% and 39% for predicting no change", "least_change_taken_as_resolved": "26%"}, "mean bond length": {"bar": "missed, with an error in a change of 2.7% among films, against a bar of 2% and 22% for predicting no change", "least_change_taken_as_resolved": "4%"}, "mean coordination number": {"bar": "missed, with an error in a change of 13% (15% among films), against a bar of 10% and 69% for predicting no change", "least_change_taken_as_resolved": "17%"}}}, "known_limit": "In the comparison with measurements, five of nine films with much La or Zr had a calculated κ of 1.6 to 1.8 times the measured one, though two of LaLuO₃ had a third too little. So a rise in κ that comes from adding either may not be real.", "atoms_in_the_cell": {"Hf": 11, "O": 69, "Ta": 10, "Zr": 11}, "density_g_per_cm3": 7.955, "youngs_modulus_gpa": 144.69, "mean_coordination": 6.406, "mean_bond_length_angstrom": 2.089, "formation_energy_ev_per_atom": -3.484, "static_dielectric_constant": 23.456, "refractive_index": 2.19, "tauc_gap_ev": 4.893, "bulk_modulus_gpa": 115.172, "shear_modulus_gpa": 56.054, "electronic_dielectric_constant": 4.624, "hse06_gap_between_levels_at_gamma_ev": 5.007, "failures": [], "structure_from_the_learned_potential": {"cubic_cell_side_angstrom": 10.745, "positions_angstrom": {"Hf": [[5.015, 1.815, 3.397], [3.192, 4.395, 4.165], [9.82, 2.161, 6.759], [3.184, 10.502, 5.975], [8.397, 8.275, 4.379], [6.646, 0.297, 9.267], [8.922, 1.215, 3.768], [5.334, 7.241, 3.572], [2.752, 0.735, 9.807], [4.951, 3.145, 9.643], [2.579, 2.939, 7.441]], "O": [[0.646, 3.644, 1.214], [4.712, 0.825, 5.284], [4.874, 3.372, 4.701], [1.174, 7.266, 2.445], [3.171, 4.134, 8.962], [0.979, 6.397, 7.466], [6.229, 8.894, 2.48], [10.133, 8.37, 8.227], [6.33, 8.576, 4.941], [6.307, 4.849, 8.698], [10.17, 9.786, 0.81], [0.916, 2.967, 6.325], [8.392, 9.052, 6.362], [7.877, 2.362, 7.432], [6.427, 0.194, 7.187], [6.857, 2.41, 9.851], [1.955, 0.521, 4.655], [7.912, 4.705, 0.172], [7.581, 4.026, 2.803], [10.429, 8.718, 4.861], [9.233, 3.097, 4.913], [1.54, 9.774, 2.641], [3.917, 6.427, 7.88], [6.656, 8.987, 8.773], [3.351, 9.782, 0.108], [0.591, 4.826, 9.424], [3.127, 8.71, 4.664], [3.969, 5.672, 2.926], [9.748, 4.157, 7.392], [4.362, 9.003, 6.911], [6.964, 1.683, 4.318], [5.061, 4.409, 0.422], [10.143, 0.47, 7.966], [3.289, 2.493, 0.088], [1.329, 2.258, 9.175], [7.789, 7.761, 0.214], [6.192, 10.243, 0.385], [1.586, 6.739, 5.071], [5.852, 2.128, 1.673], [4.029, 0.171, 2.589], [4.812, 3.07, 7.411], [1.131, 10.244, 9.577], [8.927, 7.916, 2.445], [2.838, 4.558, 6.174], [1.437, 0.845, 0.858], [8.795, 6.131, 8.932], [1.19, 4.652, 3.805], [0.075, 1.668, 3.131], [4.752, 1.058, 9.385], [5.031, 7.054, 10.271], [6.913, 4.342, 5.851], [3.01, 2.573, 3.087], [1.478, 9.233, 6.652], [7.314, 6.473, 3.973], [9.406, 2.602, 10.005], [9.468, 5.946, 5.324], [8.59, 1.22, 1.71], [8.37, 10.067, 3.44], [9.747, 0.529, 5.524], [4.487, 6.408, 5.312], [9.617, 5.311, 2.894], [2.855, 0.933, 7.593], [6.074, 6.313, 1.868], [10.21, 6.179, 0.588], [2.445, 5.377, 0.743], [6.46, 7.039, 7.22], [3.952, 7.921, 1.946], [8.436, 10.68, 10.069], [1.246, 7.579, 10.114]], "Ta": [[1.361, 8.348, 3.992], [10.284, 9.593, 6.867], [1.739, 1.073, 2.83], [0.512, 5.412, 2.011], [1.786, 3.769, 10.437], [4.752, 9.606, 1.471], [10.702, 6.62, 9.164], [4.349, 6.022, 0.928], [6.319, 8.956, 6.821], [8.196, 4.701, 4.51]], "Zr": [[7.58, 2.83, 1.072], [5.164, 5.251, 6.914], [0.434, 5.075, 5.953], [1.306, 9.156, 0.596], [10.265, 0.752, 10.169], [2.87, 7.385, 6.592], [8.15, 6.174, 1.613], [6.225, 2.107, 6.18], [8.352, 3.996, 8.913], [6.839, 6.972, 9.314], [8.159, 9.558, 1.3]]}}, "structure_relaxed_by_dft": {"cubic_cell_side_angstrom": 10.707, "positions_angstrom": {"Hf": [[5.005, 1.833, 3.365], [3.187, 4.41, 4.167], [9.799, 2.147, 6.735], [3.203, 10.452, 5.95], [8.386, 8.192, 4.389], [6.638, 0.309, 9.224], [8.899, 1.195, 3.753], [5.276, 7.257, 3.567], [2.748, 0.72, 9.753], [4.931, 3.14, 9.631], [2.576, 2.928, 7.412]], "O": [[0.594, 3.627, 1.214], [4.694, 0.849, 5.243], [4.87, 3.394, 4.67], [1.157, 7.257, 2.431], [3.148, 4.101, 8.944], [0.974, 6.359, 7.431], [6.173, 8.891, 2.493], [10.12, 8.336, 8.211], [6.318, 8.547, 4.924], [6.274, 4.824, 8.688], [10.137, 9.716, 0.81], [0.918, 2.955, 6.292], [8.37, 9.011, 6.362], [7.863, 2.333, 7.414], [6.403, 0.198, 7.147], [6.842, 2.405, 9.799], [1.95, 0.488, 4.641], [7.876, 4.696, 0.166], [7.528, 4.005, 2.781], [10.41, 8.693, 4.857], [9.201, 3.087, 4.894], [1.538, 9.75, 2.62], [3.912, 6.385, 7.881], [6.637, 8.961, 8.749], [3.335, 9.751, 0.087], [0.577, 4.791, 9.386], [3.178, 8.669, 4.616], [3.931, 5.694, 2.916], [9.71, 4.155, 7.345], [4.357, 8.957, 6.894], [6.945, 1.678, 4.285], [5.046, 4.403, 0.442], [10.126, 0.468, 7.94], [3.272, 2.471, 0.092], [1.304, 2.232, 9.13], [7.745, 7.738, 0.224], [6.184, 10.21, 0.374], [1.596, 6.711, 5.043], [5.844, 2.088, 1.623], [3.983, 0.212, 2.562], [4.794, 3.057, 7.381], [1.127, 10.19, 9.549], [8.882, 7.868, 2.455], [2.82, 4.555, 6.162], [1.409, 0.868, 0.85], [8.749, 6.112, 8.889], [1.178, 4.639, 3.788], [0.085, 1.68, 3.143], [4.74, 1.053, 9.347], [4.989, 7.067, 10.239], [6.903, 4.306, 5.858], [2.997, 2.594, 3.083], [1.506, 9.181, 6.613], [7.246, 6.434, 3.972], [9.364, 2.605, 10.003], [9.415, 5.979, 5.283], [8.59, 1.191, 1.699], [8.355, 10.01, 3.452], [9.724, 0.513, 5.507], [4.461, 6.366, 5.297], [9.562, 5.287, 2.887], [2.85, 0.92, 7.558], [6.029, 6.326, 1.866], [10.164, 6.168, 0.574], [2.415, 5.329, 0.759], [6.447, 7.001, 7.193], [3.906, 7.918, 1.91], [8.416, 10.64, 10.024], [1.278, 7.521, 10.075]], "Ta": [[1.387, 8.33, 3.981], [10.267, 9.562, 6.837], [1.749, 1.074, 2.817], [0.503, 5.392, 2.01], [1.751, 3.717, 10.411], [4.732, 9.603, 1.45], [10.657, 6.591, 9.139], [4.309, 6.021, 0.927], [6.32, 8.926, 6.798], [8.154, 4.69, 4.482]], "Zr": [[7.582, 2.813, 1.046], [5.165, 5.231, 6.89], [0.417, 5.057, 5.92], [1.311, 9.092, 0.594], [10.235, 0.746, 10.154], [2.869, 7.341, 6.589], [8.097, 6.147, 1.608], [6.208, 2.11, 6.152], [8.317, 3.987, 8.873], [6.801, 6.953, 9.291], [8.139, 9.528, 1.316]]}}, "run_times": ["melt and quench on the learned potential PET-MAD-S 1.6 (with VASP's single points, to correct its pressure), 6 runs (97 to 101 atoms): 4,845 to 8,698 s each on 4 vCPUs (AMD EPYC).", "r²SCAN+rVV10 relaxation in VASP, 6 runs (97 to 101 atoms): 471 to 1,657 s each on 16 vCPUs (AMD EPYC).", "r²SCAN response to a field in VASP, 4 runs (97 to 101 atoms): 1,795 to 3,103 s each on 16 vCPUs (AMD EPYC).", "r²SCAN+rVV10 force constants in VASP, 4 runs (97 to 101 atoms): 557 to 1,084 s each on 16 vCPUs (AMD EPYC, Intel Xeon).", "r²SCAN+rVV10 elastic constants in VASP, 6 runs (97 to 101 atoms): 1,079 to 1,861 s each on 16 vCPUs (AMD EPYC, Intel Xeon).", "HSE06 levels in VASP, 4 runs (97 to 101 atoms): 289 to 323 s each on 16 vCPUs (AMD EPYC).", "r²SCAN optical spectrum in VASP, 4 runs (97 to 101 atoms): 499 to 1,150 s each on 16 vCPUs (AMD EPYC, Intel Xeon)."]}